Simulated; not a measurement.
{"formula": "KNa2SnF8", "space_group": "P2/m", "property": "Bader charges", "method": {"name": "r²SCAN, with Bader's analysis of the density", "program": "our DFT code", "known_error": "In our tests on over 100 crystals, our DFT code's and VASP's mean charges of an element differed by 0.01 e in the median, and by about 0.3 e at most, in perchlorates, where our DFT code's match a calculation with all the electrons."}, "notes": ["Sites are numbered by element in the order of the structure's list, and are given only where an element's atoms differ by 0.05 e or more.", "A Bader charge is not an oxidation state: in a salt it's usually smaller, and in an alloy it also counts how the atoms share the space.", "Our own script averages the atoms' charges, and gives any maximum of the density on a bond between two like atoms of a non-metal or metalloid to those atoms.", "The values leave out spin–orbit coupling.", "The remaining notes are on the crystal's structure and ground state.", "Where the moments lie on non-metals, the gap in r²SCAN can be far narrower than a hybrid functional's.", "r²SCAN can choose the wrong magnetic order, or give one to a crystal that really has none."], "values": {"mean_charges_e": {"K": 0.92, "Na": 0.91, "Sn": 2.84, "F": -0.7}, "charges_of_unlike_sites_e": {"F1": -0.46, "F2": -0.78, "F3": -0.78}, "mean_basin_volumes_Å3": {"K": 20.1, "Na": 8.4, "Sn": 9.3, "F": 17.0}}, "structure": {"cell": {"a": 4.98, "b": 7.55, "c": 4.988, "beta": 90.88}, "sites": [["K", "1a", 0, 0, 0], ["Na", "2l", 0.5, 0.2781, 0.5], ["Sn", "1b", 0, 0.5, 0], ["F", "2m", 0.3089, 0, 0.4485], ["F", "2n", 0.2487, 0.5, 0.3125], ["F", "4o", 0.2144, 0.3079, 0.8408]], "relaxed_in": "r²SCAN", "starting_structure": "a calculated one from the Alexandria database"}, "ground_state": {"method": "r²SCAN", "program": "our DFT code", "energy_above_hull_meV_per_atom": 21, "magnetic_order": "antiferromagnetic"}, "notes_on_the_results": {"notes": ["The basins leave out 3% of the cell, where the density is under 0.001 electrons per bohr³."]}, "run_times": {"this_property": ["Our DFT code, r²SCAN single point with Bader charges (24 atoms, 112 k-points, spin-polarised): 46 s on 16 vCPUs (Intel Xeon)."]}}